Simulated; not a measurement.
{"film": "amorphous In–Hf–Zn oxide (In:Hf:Zn = 3:1:2)", "defect": "an oxygen vacancy", "series": "Oxygen vacancies in amorphous In–Hf–Zn oxide (In:Hf:Zn = 3:1:2), from site to site", "method": "Plane-wave PAW DFT in our DFT code, at the one k-point (¼, ¼, ¼) and at the film's own fixed lattice. r²SCAN found the structures, with the middle of a smooth cutoff at 330 eV in the searches and then at 540 eV. HSE06, DD-PBE0 and HISS are single points at those structures, at 510 eV. DD-PBE0 has 1/ε∞ = 0.251 of exact exchange, by the film's calculated ε∞, and HISS is a double range-separated hybrid. An even number of electrons was relaxed without spin, and then tested for a lower magnetic state in r²SCAN, but in the hybrids only at saddles with a narrow gap. \"HSE06, relaxed\" is no single point, but has each structure converged again in HSE06. At each charge DFT relaxed starting structures about the site, and for a full shell that stayed there a learned potential proposed more. The lowest form at the site was taken, which needn't be the lowest in the cell. Where hops were searched, it then settled, step by step, into any lower minimum that it reaches with its electrons kept, either over less than 0.2 eV or, if that minimum is no hop away, by a way no higher than its lowest hop. Values are for the settled form unless they say otherwise. A vacancy lies at that O site of the perfect film which is left over when all O are matched to those by the least movement, so it can move while trapped electrons stay on some of the same metals. An ionised one often settles at another site, and its main level then includes that move. Annealing, which wasn't done, would let an ionised one find lower sites and the glass close up further about it, and so raise its levels. Where no other start held two electrons, some moved metals or an O by 1 to 3 Å to make room for them, and how fast such a form arises is unknown. A formation energy has the Fermi level at the conduction edge, counts O from ½O₂ and H from ½H₂ at rest, and has Kumagai and Oba's correction for a charge's images. A level (q/q′) is the Fermi level at which those charges tie. Levels are counted from the same method's conduction edge in the perfect cell, with its atoms at rest, so a negative one is in the gap and a positive one in the band. That edge is at Γ, from a 2×2×2 mesh. Electrons that spread over more than a quarter of the atoms are the band's, and give no value. Atoms' shares and charges, lengths and harmonic wavenumbers are r²SCAN's. A free energy adds the ideal gas and three modes for each atom that comes or goes, and no other change in the film's vibrations or edges. To see whether the glass itself had relaxed, each full shell's form was undone, with any missing O put back in the best of up to 25 holes. A form one hop away wasn't, and may include such a gain. It's the end of one of the lowest few hops, and others may end lower. A metal counts as bonded to O and to H within 2.65 and 2.45 Å for In, 2.75 and 2.45 Å for Hf and 2.5 and 2.25 Å for Zn. A bond to O is broken or made if it passes that by 0.15 Å on both sides. Coordinates are in Å from the O, the vacant site, the H or the middle of two H.", "film's_making": "The film is modelled by 6 cubic and periodic cells of 145 atoms, with no surface and no hydrogen of their own. They're fully oxidised (In at +3, Hf at +4, Zn at +2), so no cation dopes them, and they have no carriers. A learned potential cooled each from a melt, at 30 K/ps from 1,900 to 700 K, at no pressure. Its cations began mixed at random, and cells so small can't show whether they would separate. 1 more of this film's cells was dropped for beginning to crystallise. r²SCAN relaxed the cells to zero pressure, though a cube keeps a shear stress, mostly of 1 to 2 GPa, and aged them: it put a vacancy (neutral, and +2) or a proton at each O, or a hydride beside each metal atom, relaxed, undid that and relaxed again, and kept forms that were over 0.04 eV lower with no O–O or metal–metal bond. A wider search can still find lower ones. A sputtered or ALD film isn't made so, and its structure may differ.", "known_errors": "A random sample of defects was repeated, across some tens of amorphous oxides of In or Sn with various other cations. At the same structures, 34 r²SCAN levels differed in VASP by 0.03 eV, and 70 formation energies by 0.05 (root mean squares; 2 and 4% of the gap). From each method's conduction edge, 136 levels lay on average 0.53 eV higher in r²SCAN than in the RPA with G₀W₀'s edge, and 0.38 higher in HSE06 (20 and 14% of G₀W₀'s gap). DD-PBE0's and HISS's differed from the RPA's by 2 and 4% of it (root mean squares), though their gaps are 19 and 23% wider. None of those was a one-electron level, or that of a hydroxyl's own search. The following tests are of the same methods in amorphous In–Ga–Zn oxides, and not in this film. At 34 sites r²SCAN's search was repeated with twice the effort and another seed. Of their 60 forms, 49 kept their energy within 0.05 eV. Seven came out lower, by up to 0.4 eV (about 30% of r²SCAN's gap), and four higher, by up to 0.75. Forms in five compositions were relaxed again in cells eight times as large, in r²SCAN at the lower cutoff and with no new search. Some bare vacancies then gave their electrons to the band, and fell by 0.4 to 1.5 eV (30% of r²SCAN's gap or more), so the small cell can hold forms that a film wouldn't. They were all three neutral ones whose filled level lay within 0.3 eV of the conduction edge, three of 13 from there to 0.7, and seven of nine at +1 within 0.6, but none of 13 deeper forms. With electrons kept at the defect, 39 levels moved by 0.05 eV (root mean square; 4% of that gap), and 81 formation energies by 0.06, but 20 others, in which more than five atoms move over 0.5 Å, by 0.18 (15%). Where the ionised vacancy barely stays at its site, how far it settles depends on the search. ", "lab_check": "Nothing that this method gives for defects in this film has been checked against measurements. Against six measured amorphous oxides with Sn or Mg, HSE06's gaps were on average 31% too narrow, and HISS's and DD-PBE0's 12 and 15% off (root mean squares). What follows is of the same method in oxides of In, Ga and Zn alone. We found no measured thermodynamic level or formation energy of this defect in an amorphous film, so those and their trends with composition are unchecked. In crystalline ZnO, each method makes the vacancy deep, with no stable +1 charge, as is observed. Its filled level's depth there was 32% (1.0 eV) less than its absorption peak's energy in HSE06, which misses our bar of 0.8 eV, and 9 to 11% less in DD-PBE0 and HISS. With no bar set, 53 neutral vacancies' filled levels in amorphous InGaZnO₄ were compared with the mean optical depths of states in two sorts of transistor, which were put down to vacancies only by comparison with DFT. On average HSE06's were 17 and 31% too shallow, DD-PBE0's 36 and 13% too deep, and HISS's within 15%. HSE06's gap of amorphous InGaZnO₄ is 21% under measured ones, and DD-PBE0's and HISS's are 8 to 9% over.", "cell": {"atoms": "In30 Hf10 Zn20 O85", "side_Å": 12.23, "film's_density_g/cm³": 7.16}, "site": "cell 6, site 61 (Hf2Zn2), an O that was chosen at random, apart from its cell's others", "that_O_in_the_perfect_film": {"its_metals_(and_how_many_O_each_has)": "Zn at 1.96 Å (4 O), Hf at 2.07 Å (6 O), Zn at 2.11 Å (5 O), Hf at 2.22 Å (7 O)", "Bader_charge_e": -1.32, "electron's_potential_energy_over_the_mean_at_O_eV": -0.1, "atoms_within_3.5_Å_xyz": "O 0.00 0.00 0.00; Zn 0.90 -1.52 -0.84; Hf -0.57 1.48 -1.32; Zn -0.97 -1.37 1.28; Hf 0.49 1.17 1.81; O 0.51 2.42 0.17; O -1.56 0.72 1.86; O 2.02 -0.19 1.87; O -1.80 -2.21 -0.30; O -2.05 0.21 -2.28; O 0.94 1.30 -2.62; O 0.08 -1.66 -2.62; O 2.78 -1.16 -0.81; O -2.45 2.17 -0.55; O 0.35 -2.33 2.38; O 0.86 -3.30 -0.04"}, "cell's_gap_eV": {"r²SCAN": 1.26, "HSE06": 2.25, "DD-PBE0": 2.96, "HISS": 3.13, "HSE06, relaxed": 2.32}, "calculated_static_permittivity_in_the_correction": 17.2, "charges": [{"charge": "+2", "starting_structures": "28, of which 14 went to another place or bonding", "has_settled_at_another_O_site": {"its_metals_(and_how_many_O_each_has)": "Zn at 1.96 Å (5 O), Hf at 2.05 Å (6 O), In at 2.24 Å (6 O), Hf at 2.31 Å (7 O)", "Bader_charge_e": -1.34, "electron's_potential_energy_over_the_mean_at_O_eV": 0.31}, "from_the_chosen_site_Å": 2.86, "film's_change": {"furthest_move": "O by 1.81 Å", "move_over_0.5_Å": "1 O", "bonds_broken": "2 In–O and 1 Hf–O", "bonds_made": "1 Hf–O and 1 Zn–O"}, "atoms_within_3.5_Å_xyz": "O 0.98 1.49 -0.28; Zn 0.83 0.83 1.59; O -1.83 0.28 -1.03; Hf -0.07 0.42 -2.10; O -0.80 0.01 2.20; O 0.36 -1.65 -1.75; In 0.80 -2.39 0.18; Hf -2.39 -0.25 1.01; O -1.27 -2.25 0.70; Zn 2.68 0.55 -0.65; O 2.54 -1.19 0.25; O 1.97 0.44 -2.50; O 2.11 -0.14 2.70; O -0.15 2.46 -2.46", "formation_energy_eV": {"r²SCAN": 2.83, "HSE06": 2.87, "DD-PBE0": 3.53, "HISS": 3.78, "HSE06, relaxed": 2.93}, "of_which_the_images'_correction_in_r²SCAN_eV": 0.27, "a_lower_form_one_hop_away": {"hop": "the vacancy moves", "barrier_in_r²SCAN_eV": 0.53, "formation_energy_eV": {"r²SCAN": 1.85, "HSE06": 1.94, "DD-PBE0": 2.6, "HISS": 2.89, "HSE06, relaxed": 2.01}}, "formation_energy_at_the_chosen_site,_before_it_settles_eV": {"r²SCAN": 2.83, "HSE06": 2.87, "DD-PBE0": 3.53, "HISS": 3.78, "HSE06, relaxed": 2.93}}, {"charge": "+1", "starting_structures": "2, of which 2 gave electrons to the conduction band", "no_form": "r²SCAN found none here, and the hybrids weren't tried."}, {"charge": "0", "starting_structures": "67, of which 45 gave electrons to the conduction band, 1 trapped their charge elsewhere in the film and 8 went to another place or bonding", "trapped_electrons": {"of_the_highest_filled_level": "In with 4 O has 27% (and gains 0.88 e), Hf with 5 O has 8% (and gains 0.16 e), In with 5 O has 5% (and gains 0.13 e)", "closest_of_those_metals": "In–Hf at 3.19 Å, against 3.62 in the perfect film"}, "film's_change": {"furthest_move": "O by 1.66 Å", "move_over_0.5_Å": "3 O and 1 In", "bonds_broken": "3 In–O and 1 Hf–O", "bonds_made": "2 In–O, 1 Hf–O and 3 Zn–O"}, "atoms_within_3.5_Å_xyz": "O 0.27 2.05 0.12; Zn 0.86 -1.84 -0.90; O -1.09 -1.92 -0.35; O -1.43 0.51 1.73; Zn -0.96 -1.46 1.50; O 1.74 -0.23 1.65; Hf -0.70 1.65 -1.66; Hf 0.53 1.31 2.01; O 2.65 -1.21 -0.81; O -2.20 0.15 -2.19; O 0.08 -1.62 -2.72; O -2.40 2.11 -0.53; In 2.48 1.53 -1.86; O 0.39 -2.40 2.48", "trapped_electrons'_Kohn–Sham_level_eV": {"r²SCAN": -0.44, "HSE06": -0.92, "DD-PBE0": -1.59, "HISS": -1.34, "HSE06, relaxed": -1.13}, "formation_energy_eV": {"r²SCAN": 5.08, "HSE06": 4.88, "DD-PBE0": 4.91, "HISS": 5.49, "HSE06, relaxed": 4.86}}], "level_(+2/0)_from_the_conduction_edge_eV": {"r²SCAN": 1.13, "HSE06": 1.0, "DD-PBE0": 0.69, "HISS": 0.86, "HSE06, relaxed": 0.97}, "that_level_with_the_lower_forms_one_hop_away_eV": {"r²SCAN": 1.62, "HSE06": 1.47, "DD-PBE0": 1.16, "HISS": 1.3, "HSE06, relaxed": 1.43}, "stable_charge_at_the_conduction_edge,_before_any_hop": {"r²SCAN": "+2", "HSE06": "+2", "DD-PBE0": "+2", "HISS": "+2", "HSE06, relaxed": "+2"}, "those_methods_agree_on_it": true, "repeats": [{"method": "Exact exchange with RPA correlation in our DFT code, on r²SCAN's orbitals, with a screening cutoff of 200 eV and at the same k-point and structures. The program warns of so coarse a mesh, but in one InGaZnO₄ cell a 2×2×2 one moved a level and two barriers by under 0.01 eV (about 1% of a barrier). The gap and the edge are G₀W₀'s, on r²SCAN, with a 2×2×2 mesh and a screening cutoff of 100 eV, and the images' correction is r²SCAN's.", "cell's_gap_eV": 2.49, "level_(+2/0)_from_the_conduction_edge_eV": 0.67}], "notes": ["At charge 0, r²SCAN's search found a way under 0.2 eV high on which it gives electrons to the conduction band.", "At charge 0, a start whose charge was trapped further off, and so doesn't count as this defect's, lay 1.0 eV lower in the search.", "At charge 0, the first starts gave no form, so further ones moved metals or an O by 1 to 3 Å, and how fast this one arises is unknown.", "At charge 0, a start in which the vacancy went to another site lay 1.3 eV lower in the search.", "At charge +2, a plain relaxation, as the O left it, took the vacancy to another site, and lower than its form at the chosen site settled, so it settled from there instead."], "note_on_the_runs": "A run of rough relaxations has up to four, with the time of all and the steps of the longest.", "run_times": ["rough r²SCAN relaxations of a search, in our DFT code, 52 runs (144 to 145 atoms): 85 to 1,908 s each on 4 vCPUs (AMD EPYC, Intel Xeon).", "relaxations with a learned potential, and not DFT, 2 runs (144 atoms): 6 to 8 s each on one shared H100.", "r²SCAN relaxation and single point, in our DFT code, 4 runs (144 to 145 atoms): 270 to 393 s each on 8 vCPUs (AMD EPYC, Intel Xeon).", "single points in HSE06, DD-PBE0, HISS, with the search for lower states, in our DFT code, 4 runs (144 to 145 atoms): 40 to 62 s each on one H100.", "HSE06 relaxation and single point, in our DFT code, 4 runs (144 to 145 atoms): 23 to 42 s each on one H100.", "the molecule O₂ in each method, in our DFT code (2 atoms): 559 s on 8 vCPUs (Intel Xeon).", "r²SCAN force constants by finite differences, in our DFT code (145 atoms): 154 s on 8 vCPUs (AMD EPYC).", "single point with r²SCAN, then GW, in our DFT code (145 atoms): 40 s on one H100.", "single point with r²SCAN, then the RPA, in our DFT code, 2 runs (144 atoms): 73 to 84 s each on one H100.", "single points in r²SCAN, HSE06, DD-PBE0, HISS, with the search for lower states, in our DFT code (145 atoms): 132 s on one H100.", "single points in HSE06, with the search for lower states, in our DFT code (145 atoms): 41 s on one H100."]}